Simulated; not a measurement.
{"formula": "Ba4Ag2O", "space_group": "I4/mmm", "property": "optical response and colour of a metal", "method": {"name": "r²SCAN", "program": "dft", "known_error": "In our tests on 21 metals, its reflectance near 633 nm missed the measured one by 4 percentage points in the median, but by 19 to 28 in copper, TiN and AuAl₂, and in an earlier test by 38 in VN."}, "notes": ["The spectrum is that of independent particles, without local fields or spin–orbit coupling. The free electrons' damping isn't calculated, but taken as 0.1 eV. The transitions between bands are smeared by 0.1 eV, and their lifetimes, which would smooth peaks and dips, are left out.", "A reflectance is a flat surface's at normal incidence, and the colour is that of its mirror reflection in daylight. They and ε are means over polarisations. The film is free-standing and has that mean ε, and the sunlight is AM1.5G. The sphere is far smaller than the wavelength, and a value for a range is a mean over photon energy. The dip is the lowest clear local minimum from 390 to 750 nm, and its place is only rough.", "r²SCAN puts the filled d bands of Ag too high, so any transitions from them begin too low, in a true metal by some tenths of an eV.", "The lowest plasmon is taken as the first energy at which ε₁ rises through zero with an ε₂ under 2, or under 5 if that zero is sharp. The strongest peak of energy loss can lie far higher."], "structure": {"cell": {"a": 5.328, "c": 17.415}, "sites": [["Ba", "4c", 0, 0.5, 0], ["Ba", "4e", 0, 0, 0.1749], ["Ag", "4e", 0, 0, 0.368], ["O", "2a", 0, 0, 0]], "relaxed_in": "r²SCAN", "starting_structure": "a calculated one from the Alexandria database"}, "values": {"unscreened_plasma_energy_of_free_electrons_eV": 2.41, "least_unscreened_plasma_energy_over_polarisations_eV": 1.76, "polarisation_of_plasmon_and_onset": "across c", "lowest_plasmon_eV": 2.23, "interband_onset_eV": null, "width_of_clear_window_above_plasmon_eV": 0.0, "reflectance_percent": {"450 nm": 36, "550 nm": 26, "633 nm": 47, "650 nm": 48}, "permittivity_at_633_nm": {"ε1": -1.2, "ε2": 4.8}, "dip_in_reflectance": {"wavelength_nm": 500, "reflectance_percent": 20}, "interband_ε2": {"0.5 eV": 29, "0.75 eV": 36, "1 eV": 22, "1.25 eV": 8.9, "1.5 eV": 5.9, "2 eV": 4.6, "3 eV": 6.2, "5 eV": 3.7}, "plasmonic_quality_−ε1/ε2_at_633_nm": 0.24, "colour_CIELAB": {"L*": 62, "a*": 25, "b*": -4, "C*": 25}, "sunlight_absorbed_by_an_opaque_piece_percent": 50, "daylight_through_a_10_nm_film_percent": 63, "width_of_hyperbolic_range_eV": 0.0, "absorption_of_a_small_sphere_in_water_um2_per_um3": {"400 to 700 nm": 33, "700 to 1350 nm": 14}, "mean_interband_ε2_from_800_to_2500_nm": 20}, "ground_state": {"method": "r²SCAN", "program": "dft", "energy_above_hull_meV_per_atom": 61, "magnetic_order": "none"}, "notes_on_the_results": {"notes": ["The free electrons' plasma energy is 2.41 eV (2.7 across c and 1.8 along c). The plasmon is given for light polarised across c, where the crystal conducts best. With the transitions between bands, the lowest plasmon lies at 2.23 eV, where that polarisation's ε₁ rises through zero and ε₂, with the free electrons' part, is 2.4. With such a loss a zero counts only if its width is under a fifth of its energy, and this one's width is 0.43 eV. By axis, the lowest plasmons are: 2.23 eV across c and 6.58 eV (a zero at 0.32 eV is too damped) along c.", "Up to 8 eV, the mean ε₂ of the transitions between bands has local peaks of 8.5 at 2.8 eV, 4.1 at 5.2 eV and 1.8 at 7.4 eV. For light polarised across c, the ε₂ of the transitions between bands is already over 1 at 0.3 eV, the lowest energy that is looked at, so no onset is given. It is over 1 at the plasmon, so no clear window, in which it would stay under 1, opens there.", "At 633 nm, by axis, ε is −3.1 + 3.2i across c and 2.7 + 8.0i along c. Depending on the polarisation, it reflects 54% across c and 33% along c, a contrast of 20 points by the unrounded values.", "Between 0.5 and 5 eV, a small sphere of it in water absorbs with its most prominent peak at 2.00 eV, where its cross-section for each volume is 50 μm² per μm³ and ε is −2.6 + 2.9i for the polarisation that absorbs most. The sphere's plasmon needs ε₁ near −3.5 and a small ε₂.", "From 5.19 eV to 6.05 eV, ε₁ is negative for one polarisation and positive for another, and that is the widest of several such stretches. But to count as hyperbolic it has to be larger in size than ε₂ in both, and no such range is 0.05 eV wide. Within that stretch it comes nearest at 5.92 eV, where ε is 0.69 + 2.8i across c and −0.71 + 2.3i along c.", "The remaining notes are on the crystal's structure and ground state.", "Another structure of this formula, one from Alexandria in space group P2_1/m, lies 22 meV per atom below the crystal."]}, "run_times": {"this_property": ["r²SCAN single point with independent-particle optics (7 atoms, 243 k-points, 129 bands, k·p interpolation between the k-points): 87 s on 4 vCPUs (Intel Xeon)."]}}